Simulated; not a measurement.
{"formula": "HgFeF6", "space_group": "P-1", "property": "magnetic ordering temperature, exchange couplings and magnons", "method": {"name": "r²SCAN+U (U = 2.5 eV on Fe) fit to collinear orders' energies, with a classical Monte Carlo", "program": "The DFT code and UppASD 6.0.2", "known_error": "On oxides and fluorides with a U it was mostly too low, and came within a quarter of the measured ordering temperature for 7 of 9 in our first test but only 1 of 11 in a second, where it gave 0.1 to 2 times the measured one, and it was far too high for a ferromagnetic iodide."}, "notes": ["These values belong to the calculated collinear order, which may well not be the real one, and another order would have others.", "The couplings are from the energies of collinear orders, with the relaxed crystal held. 21 runs were made, in cells of up to 32 atoms. The k-meshes have 40 to 90 points.", "The magnons are from linear spin-wave theory without anisotropy.", "The Curie–Weiss temperature is much rougher than an ordering temperature, and can have the wrong sign where couplings compete.", "A coupling's neighbours are the number of such pairs that an atom of its first site has, on average.", "With the same couplings, quantum spins S would have mean-field and Curie–Weiss temperatures (S + 1)/S times as large as these classical ones.", "With a U the couplings and magnons may still be too strong. Classical spins order too low, which can hide that in the temperature.", "The values leave out spin–orbit coupling.", "The remaining notes are on the crystal's structure and ground state.", "In our tests on five chlorides and bromides, the gap in r²SCAN with a U was up to 1.5 eV too narrow. We have tested no fluoride, whose gap may be several eV too narrow.", "r²SCAN+U can choose the wrong magnetic order, or give one to a crystal that really has none.", "With a U, an order of the d orbitals can distort a crystal far more than it really does."], "caution": "Some of these results are doubtful; see the notes after them.", "structure": {"cell": {"a": 5.093, "b": 5.155, "c": 5.489, "alpha": 65.54, "beta": 67.44, "gamma": 61.76}, "sites": [["Hg", "1a", 0, 0, 0], ["Fe", "1h", 0.5, 0.5, 0.5], ["F", "2i", 0.1555, 0.4414, 0.7154], ["F", "2i", 0.2611, 0.8935, 0.2634], ["F", "2i", 0.466, 0.7044, 0.7114]], "relaxed_in": "r²SCAN+U (U = 2.5 eV on Fe)", "starting_structure": "a calculated one, made by putting other elements into a structure from the Materials Project or the Crystallography Open Database and relaxing it with the learned potential PET-OMat"}, "values": {"neel_temperature_K": 14, "mean_field_temperature_K": 19, "curie_weiss_temperature_K": 14, "model_keeps_the_order": true, "magnon_bandwidth_meV": 3.7, "fastest_magnon_speed_km_per_s": 0.65, "slowest_magnon_speed_km_per_s": 0.22, "mean_spins_with_what_they_induce_μB": {"Fe": 4.0}, "chief_couplings": [{"pair": "Fe–Fe", "distance_Å": 5.09, "neighbours": 2, "spins": "parallel", "J_meV": 0.79}, {"pair": "Fe–Fe", "distance_Å": 5.15, "neighbours": 2, "spins": "opposed", "J_meV": -0.09}, {"pair": "Fe–Fe", "distance_Å": 5.26, "neighbours": 2, "spins": "opposed", "J_meV": -0.48}, {"pair": "Fe–Fe", "distance_Å": 5.49, "neighbours": 2, "spins": "opposed", "J_meV": 0.39}, {"pair": "Fe–Fe", "distance_Å": 5.77, "neighbours": 2, "spins": "parallel", "J_meV": 0.8}, {"pair": "Fe–Fe", "distance_Å": 5.88, "neighbours": 2, "spins": "opposed", "J_meV": -0.18}, {"pair": "Fe–Fe", "distance_Å": 7.47, "neighbours": 2, "spins": "parallel", "J_meV": 0.45}, {"pair": "Fe–Fe", "distance_Å": 7.73, "neighbours": 2, "spins": "parallel", "J_meV": 0.08}]}, "ground_state": {"method": "r²SCAN+U", "program": "dft", "energy_above_hull_meV_per_atom": 28, "magnetic_order": "antiferromagnetic", "kind_of_order_is_decided_in_this_method": false}, "notes_on_the_results": {"notes": ["They are fitted to E = −Σ J e·e over pairs of unit vectors, so a positive J favours parallel spins. There are 10 couplings, out to 9.1 Å, which take in those of longer bonds. Of the couplings, 2 are too small to tell from none, and taken as none. The fit has no separate term for 4 bonds within that reach, the shortest at 7.91 Å, so their couplings are either missing or taken in by others. The fit misses the energies by 0.03 meV per spin, where those energies span 3.9 meV per spin. With only 7 of the couplings it misses by 0.08, so the others may be standing in for something else, and the results are rough.", "All of one atom's couplings add up to: Fe +4.93 meV. In such a sum each counts as positive where it favours this order. In the model, parallel spins lie 0.70 meV per spin above this order, with the structure held.", "In the model this order is stable against every small turn, so no spiral, canting or other order lies lower.", "The remaining notes are on the crystal's structure and ground state.", "The crystal's relaxation began in space group R-3 with 8 atoms in the primitive cell, and didn't keep that symmetry.", "The magnetic order is undecided, since the lowest states are too close to rank with confidence.", "The gap depends on the order: in r²SCAN+U and on the same k-points, another state, with a net moment of 4.0 μB per formula unit, has a gap that is 0.31 eV narrower.", "Against the structure on which the magnetic orders were first compared, the lowest one's relaxation strains the crystal by up to 5.4% and shifts atoms by up to 0.17 Å."]}, "run_times": {"this_property": ["r²SCAN+U single point, 21 runs (spin-polarised): from 12 s (16 atoms, 90 k-points) to 76 s (32 atoms, 54 k-points) on 16 vCPUs, summing to 12 min.", "UppASD, classical Heisenberg Monte Carlo temperature scan with the model's ground state and spin waves (2 spins and 16 couplings per cell, supercells of some thousands of spins): 26 s on 16 vCPUs (AMD EPYC).", "Together these used 3.3 vCPU-hours."]}}